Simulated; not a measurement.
{"formula": "BaCu", "space_group": "Pnma", "property": "electric field gradients and quadrupole couplings", "method": {"name": "r²SCAN", "program": "dft", "known_error": "In our tests on 74 crystals, 83 quadrupole couplings of various elements lay typically 10% from the measured ones, and within 25% four times in five, though small ones can be far off."}, "notes": ["The gradients are for atoms at rest. Vzz is the tensor's principal value of largest size. A coupling is the size of eQVzz/h, for the isotope's tabulated quadrupole moment Q (Stone, IAEA, INDC(NDS)-0833, 2021)."], "caution": "Some of these results are doubtful; see the notes after them.", "values": {"sites": {"Ba": {"Vzz_1e21_V_per_m2": -8.87, "asymmetry": 0.89, "isotope": "137Ba", "quadrupole_coupling_size_MHz": 50.6, "highest_NQR_line_MHz": 28.4}, "Cu": {"Vzz_1e21_V_per_m2": -4.54, "asymmetry": 0.75, "Vzz_axis": "along b", "isotope": "63Cu", "quadrupole_coupling_size_MHz": 24.2, "highest_NQR_line_MHz": 13.2}}}, "structure": {"cell": {"a": 8.36, "b": 4.434, "c": 7.601}, "sites": [["Ba", "4c", 0.193, 0.25, 0.1834], ["Cu", "4c", 0.017, 0.25, 0.5631]], "relaxed_in": "r²SCAN", "starting_structure": "a guess, made by putting other elements into another crystal's structure, and relaxing or resizing it with learned potentials"}, "ground_state": {"method": "r²SCAN", "program": "dft", "energy_above_hull_meV_per_atom": 46, "magnetic_order": "none"}, "notes_on_the_results": {"notes": ["By Löwdin's projections, Cu's d orbitals hold 9.79 electrons, and dxy + dx²−y² − (dxz + dyz)/2 − dz² is +0.01, with z along the axis of Vzz. These counts move charge from anions to cations, so they compare only between sites with like neighbours, and to about 0.03 electron. A positive imbalance makes Vzz more positive, but uneven p orbitals, which aren't counted, often outweigh it.", "At Ba, a coarser mesh of k-points may change the gradient by up to a quarter, or by 0.04 × 10²¹ V/m² where it is small.", "Where the asymmetry is near 1, Vzz's sign and axis say little.", "The remaining notes are on the crystal's structure and ground state.", "The crystal's relaxation moved far from the starting structure.", "The crystal lies 46 meV per atom above another structure of this formula, one from the Materials Project in space group P6_3/mmc."]}, "run_times": {"this_property": ["r²SCAN single point with electric field gradients, 2 runs (8 atoms): 15 s (672 k-points) and 61 s (1,440 k-points) on 16 vCPUs (Intel Xeon).", "r²SCAN single point (8 atoms, 320 k-points): 54 s on 4 vCPUs (Intel Xeon).", "Together these used 24 vCPU-minutes."]}}